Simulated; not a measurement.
{"formula": "As2Se3", "space_group": "P2_1/c", "property": "a dopant's or impurity's charge states, levels and formation energy", "of": {"defect": "interstitial Mg"}, "series": ["Guests between the atoms in As2Se3 (P2_1/c)", "Mg between the atoms in different crystals"], "results": {"r²SCAN+rVV10": {"method": {"name": "r²SCAN+rVV10 supercell at one k-point, searched from several starting structures in PBEsol, with more supplied afterwards, corrected for its size, and set against HSE06's band edges", "program": "VASP 6.6.1 for the supercells and the alignment of the band edges, and our DFT code for the host's permittivities, gap in HSE06 and competing phases, with our own scripts for the search, the relaxations and the size correction", "known_error": "As it's run here, against 10 measured levels of interstitials (all in Si or Ge), this method was 0.08 eV off on average, or 7% of the gap (18% at worst), where guessing mid-gap is 27% off. Any that it didn't find in the gap (2) count as at its edge. That passed our mark. The tests of the method as it's run here weren't blind: the calculation, and our rules for which values count, were refined after results on those cases had been seen, though nothing was fitted to them. Formation energies were checked only for 8 interstitial 3d metals in Si, and were 0.43 eV (16%) from measured ones on average, and mostly too low.", "formation_energies": "They are VASP's, all shifted by under 0.01 eV, which is our DFT code's difference from it on single points at a charge of +2, each with its own elements. That is because VASP's PAW files here are lighter."}, "values": {"host_band_gap_in_HSE06_eV": 2.0, "stable_charges": [2], "further_charges_may_be_stable": true, "transition_levels": [], "formation_energy_with_fermi_level_at_valence_band_top_eV": {"+2": -0.56}, "formation_energy_with_fermi_level_in_mid_gap_eV": 1.44, "growth_for_these_energies": {"favours_the_defect": "most", "chemical_potentials_from_elements_at_0_K_eV": {"Mg": -2.72}, "in_equilibrium_with": ["elemental As", "solid MgSe from the Materials Project"]}}, "bader_charges": {"method": "Bader's partition of r²SCAN+rVV10's density in our DFT code, on VASP's structures and spins, in units of e. They are usually much smaller than formal charges.", "by_the_cell's_charge": {"+2": {"guest": 1.66, "nearest_neighbours": [{"element": "Se", "count": 6, "mean_charge": -0.53, "in_the_perfect_crystal": -0.34}]}, "−2": {"guest": 1.65, "nearest_neighbours": [{"element": "As", "count": 1, "mean_charge": -0.11, "in_the_perfect_crystal": 0.55}, {"element": "Se", "count": 4, "mean_charge": -0.7, "in_the_perfect_crystal": -0.35}]}}}, "second_code": {"method": "Our DFT code repeated the stable states in r²SCAN+rVV10 as single points on VASP's structures and spins, with its own PAW files and its own energies of the elements. It then searched each for a lower electronic state, with the spin free and the atoms held. The structures, the band edges, any change in a larger supercell and any hydrogen-like estimate are taken from the first calculation, so those aren't checked.", "formation_energy_from_the_elements_in_mid_gap": {"VASP_eV": -1.27, "dft_eV": -1.27, "difference_as_percent": 0.0}, "search_by_charge": {"+2": "It found no state more than 0.05 eV lower.", "−2": "It found no state more than 0.05 eV lower."}}}, "HSE06": {"method": {"name": "HSE06 supercell at one k-point, with the atoms relaxed from where r²SCAN+rVV10 left them after a search in PBEsol, and from the structures that were supplied afterwards, and corrected for its size", "program": "Our DFT code, after the semilocal runs in VASP 6.6.1, with our own scripts for the search, the relaxations and the size correction", "known_error": "As it's run here, against 9 measured levels of interstitials (all in Si or Ge), this method was 0.13 eV off on average, or 12% of the gap (28% at worst), where guessing mid-gap is 26% off. Any that it didn't find in the gap (2) count as at its edge. That missed our pass mark, since it lacked over a fifth of the levels. It gave no value for 1 more. The tests of the method as it's run here weren't blind: the calculation, and our rules for which values count, were refined after results on those cases had been seen, though nothing was fitted to them."}, "values": {"host_band_gap_eV": 2.04, "stable_charges": [2], "further_charges_may_be_stable": true, "transition_levels": []}}, "DD-RSH-CAM": {"method": {"name": "DD-RSH-CAM supercell at one k-point, with the atoms relaxed from where r²SCAN+rVV10 left them after a search in PBEsol, and from the structures that were supplied afterwards, and corrected for its size", "program": "Our DFT code, after the semilocal runs in VASP 6.6.1, with our own scripts for the search, the relaxations and the size correction", "known_error": "As it's run here, against 9 measured levels of interstitials (all in Si or Ge), this method was 0.23 eV off on average, or 20% of the gap (54% at worst), and mostly too high, where guessing mid-gap is 26% off. Any that it didn't find in the gap (2) count as at its edge. That missed our pass mark, since it lacked over a fifth of the levels. It gave no value for 1 more. The tests of the method as it's run here weren't blind: the calculation, and our rules for which values count, were refined after results on those cases had been seen, though nothing was fitted to them."}, "values": {"host_band_gap_eV": 2.16, "stable_charges": [2], "further_charges_may_be_stable": true, "transition_levels": []}}}, "formation_energy_from_the_elements_in_mid_gap": {"about": "The guest comes from its element at 0 K, and any atom that it replaces returns to its own, so no compound limits their chemical potentials. The Fermi level is in the middle of HSE06's gap, and each method has its own lowest charge there. The elements have r²SCAN's structures and magnetic orders in each method, but for weak moments and moves worth under 0.05 eV, and any change that r²SCAN found in a larger supercell is added in each. Unless it's noted otherwise, the r²SCAN and rev-vdW-DF2 values are VASP's, shifted by our DFT code's difference from it on single points in r²SCAN. The HSE06 value comes from the same code and supercells as its levels, with no dispersion forces. The rev-vdW-DF2 value comes from single points in VASP on r²SCAN's structures and spins, at each charge within 0.5 eV of the lowest in r²SCAN. HSE06's and rev-vdW-DF2's formation energies haven't been checked against measurements.", "r²SCAN+rVV10": {"program": "VASP, shifted towards our DFT code", "charge": 2, "energy_eV": -1.27}, "HSE06": {"program": "our DFT code", "charge": 2, "energy_eV": -1.13, "by_charge_with_fermi_level_at_valence_band_top_eV": {"+2": -3.17}}, "rev-vdW-DF2": {"program": "VASP, shifted towards our DFT code", "charge": 2, "energy_eV": -1.38}, "agreement": {"on_the_sign": "they agree", "spread_eV": 0.25, "spread_as_percent_of_the_mean_size": 20}}, "explaining_quantities": {"about": "These are for the first supercell, and the charges that came out stable, except those whose energy is only an estimate. Each functional relaxes from the last one's structure, and stops once it's predicted to gain under 8 meV more (16 in r²SCAN, after its first step), so distances may be a few hundredths of an Å off its own minimum, or still the last one's. One k-point can split bonds that should be equal, by as much as 6% for a soft centre in a narrow gap, and so a splitting of that size doesn't show a real distortion. A guest's move off its site may be false too. Orbitals are Kohn–Sham ones at the supercell's one k-point, which misses the band edges, and count from that functional's own valence-band top with no correction for the cell's charge, so they aren't transition levels. The nearest atoms needn't all be bonded.", "host_band_edges_on_r²SCAN+rVV10's_structure_with_the_mean_potentials_aligned": {"r²SCAN+rVV10": {"valence_band_top_eV": 0.0, "conduction_band_bottom_eV": 1.48}, "HSE06": {"valence_band_top_eV": -0.25, "conduction_band_bottom_eV": 1.75}}, "host_static_permittivity_in_r²SCAN_principal_values": [7.4, 12.0, 14.9], "r²SCAN+rVV10": {"moments_and_shares": "within VASP's atomic spheres", "by_charge": {"+2": {"nearest_atoms_Å": {"Se": [2.65, 2.66, 2.68, 2.69, 2.82, 2.84]}, "largest_move_of_a_host_atom_Å": 0.21, "the_cell's_moment_μB": 0, "highest_filled_orbital": {"eV": -0.22, "percent_on_the_guest": 0}, "lowest_empty_orbital": {"eV": 1.52, "percent_on_the_guest": 0}}, "-2": {"is_settled": false, "nearest_atoms_Å": {"Se": [2.54, 2.59, 2.6, 2.81], "As": [2.9]}, "largest_move_of_a_host_atom_Å": 2.75, "the_cell's_moment_μB": 0, "highest_filled_orbital": {"percent_on_the_guest": 0}, "lowest_empty_orbital": {"eV": 1.55, "percent_on_the_guest": 0}}}}, "HSE06": {"moments_and_shares": "Hirshfeld's and Voronoi's, in our DFT code", "by_charge": {"+2": {"nearest_atoms_Å": {"Se": [2.66, 2.67, 2.68, 2.69, 2.82, 2.84]}, "largest_move_of_a_host_atom_Å": 0.2, "the_cell's_moment_μB": 0, "highest_filled_orbital": {"eV": -0.24, "percent_on_the_guest": 0}, "lowest_empty_orbital": {"eV": 2.07, "percent_on_the_guest": 1}}, "-2": {"is_settled": false, "nearest_atoms_Å": {"Se": [2.54, 2.59, 2.6, 2.81], "As": [2.92]}, "largest_move_of_a_host_atom_Å": 2.76, "the_cell's_moment_μB": 0, "highest_filled_orbital": {"eV": 0.36, "percent_on_the_guest": 1}, "lowest_empty_orbital": {"eV": 2.12, "percent_on_the_guest": 0}}}}, "DD-RSH-CAM": {"moments_and_shares": "Hirshfeld's and Voronoi's, in our DFT code", "by_charge": {"+2": {"nearest_atoms_Å": {"Se": [2.66, 2.66, 2.68, 2.68, 2.82, 2.84]}, "largest_move_of_a_host_atom_Å": 0.2, "the_cell's_moment_μB": 0, "highest_filled_orbital": {"eV": -0.24, "percent_on_the_guest": 0}, "lowest_empty_orbital": {"eV": 2.2, "percent_on_the_guest": 1}}, "-2": {"is_settled": false, "nearest_atoms_Å": {"Se": [2.53, 2.59, 2.6, 2.8], "As": [2.92]}, "largest_move_of_a_host_atom_Å": 2.75, "the_cell's_moment_μB": 0, "highest_filled_orbital": {"percent_on_the_guest": 1}, "lowest_empty_orbital": {"eV": 2.24, "percent_on_the_guest": 0}}}}}, "structure": {"host": {"relaxed_in": "r²SCAN+rVV10", "relaxed_by": "our DFT code", "cell": {"a": 4.322, "b": 9.996, "c": 12.807, "beta": 109.2}, "sites": [["As", "4e", 0.108, 0.1757, 0.4892], ["As", "4e", 0.3747, 0.1973, 0.7645], ["Se", "4e", 0.1281, 0.6193, 0.5974], ["Se", "4e", 0.3178, 0.0911, 0.3468], ["Se", "4e", 0.4401, 0.702, 0.3782]], "starting_structure": "a measured one from the Crystallography Open Database"}, "defect_in_r²SCAN+rVV10": {"supercell_vectors_Å": [[0.0, 9.996, 0.0], [0.104, 0.0, 12.094], [12.967, 0.0, 0.006]], "the_16_nearest_atoms_from_the_guest_by_charge_Å": {"+2": [["Se", -0.19, 2.21, 1.44], ["Se", 0.16, -2.21, -1.48], ["Se", 1.99, 1.2, -1.35], ["Se", -2.02, -1.2, 1.32], ["Se", 2.29, -1.24, 1.08], ["Se", -2.31, 1.22, -1.12], ["As", -0.39, -2.06, 2.97], ["As", 0.36, 2.05, -3.0], ["As", 1.64, -3.36, 0.16], ["As", -1.7, 3.35, -0.19], ["As", 2.67, 3.23, -0.17], ["As", -2.7, -3.23, 0.14], ["Se", 0.14, -4.14, 1.9], ["Se", -0.19, 4.14, -1.93], ["Se", 2.04, 0.92, 4.14], ["Se", 4.05, 2.01, 1.43]], "-2, not settled": [["Se", 1.76, 0.91, 1.59], ["Se", -0.56, -2.25, 1.15], ["Se", 1.43, -1.06, -1.9], ["Se", -2.27, 0.9, 1.4], ["As", 0.43, 2.59, -1.25], ["As", 0.2, 0.24, -3.43], ["Se", -2.82, -0.78, -1.83], ["As", -1.97, -1.16, 2.68], ["As", 2.24, -1.11, 2.64], ["Se", 2.74, 2.32, -1.72], ["As", -4.12, 0.22, -0.05], ["As", 4.33, -0.04, -0.04], ["Se", -0.56, 0.09, 4.31], ["Se", -2.8, 3.01, -1.43], ["Se", -0.58, 4.09, 1.59], ["Se", 3.83, -2.13, 1.02]]}}}, "notes": {"on all the methods": ["Charges from +2 to −2 were calculated, in a supercell of 60 atoms whose images lie 10.0 Å apart. There, at one mean-value k-point, away from Γ, VASP relaxed 80 defect structures with PBEsol, and then, with r²SCAN+rVV10, the best at each charge that the defect held. A relaxation stops, often at its first step in the second functional, once it is predicted to gain under 4 meV more in the first or 8 meV in the second (16 after its first step), and that gain is counted. One that runs out of steps may have up to 50 meV left. The size correction (after Kumagai and Oba) uses a static permittivity of 7.4 to 14.9 by axis. Of the structures in PBEsol, 36 began from random places, at charges of +2, +1 and 0, and six of these came to no usable end. Where PBEsol left other forms near the best there, the lowest few were relaxed in r²SCAN+rVV10 too. Last, four in PBEsol began from the best structure of a nearby charge. That stage found no clearly lower state that is counted. After all that, two more structures were supplied, since other runs of ours suggested a lower state or a further stable charge. At −1 and −2 there were two that we had reached by relaxations, at this charge or others, from a starting structure with the guest in a host atom's place and that atom beside it. Each was relaxed in r²SCAN+rVV10 in the first supercell. At −1 and −2 it gave the only state that the defect holds by itself in r²SCAN+rVV10. This study's search in PBEsol hadn't reached −1 and −2. Each form that we had reached so was also tried in PBEsol at any nearby charge where it seemed promising, and only the best were supplied.", "With r²SCAN+rVV10, VASP also ran the states that are stable or nearly so in a larger supercell, of 120 atoms whose images lie 15.7 Å apart, but at a charge of 0, a carrier that was held in the first cell didn't stay localised there by our test, which can be too strict. So they all keep the first cell's energies, of which that state's is less sure than usual.", "But for what was supplied, only its likeliest places and some random ones were calculated, so a lower one may have been missed.", "A guest that takes a host atom's site, and leaves that atom between the others, can count as this defect too, but the search often misses such forms. The values aren't compared with those of the two as separate defects, which may cost less.", "At a charge of −2 it has in effect taken one As's site in the first supercell, so the atom without a site is the host's.", "Only the nearest neighbours are listed, so longer bonds may be left out.", "Every value leaves out spin–orbit coupling, which in r²SCAN+rVV10 hardly changes the host's gap.", "The host was relaxed with its symmetry kept. On a coarser k-mesh that both codes took, VASP's gap with the supercell's PAW files differs from our DFT code's in HSE06 by −0.006 eV (−0.3%), and in DD-RSH-CAM by +0.011 eV (+0.5%).", "DD-RSH-CAM's share of exact exchange comes from the electronic permittivity in r²SCAN, and wasn't made self-consistent. Fitted to the screening in the random-phase approximation on r²SCAN's bands, its inverse range is 1.20 Å⁻¹.", "The search can still miss a lower structure. In 91 settled defects of a random sample, twelve further random starting structures at each charge that they held lowered the least energy at some Fermi level by over 0.1 eV in 11, in r²SCAN's first supercell. The median of those falls was 0.4 eV (17% of the gap), and the largest 1.9 eV. Counting unstable charges too, 27 of 424 states fell by over 0.1 eV. This record's values include no such further random structures.", "These energies are the first supercell's alone, at one k-point. ", "To scale any error here, 0.1 eV is 5% of this crystal's gap in HSE06. The tests and other runs of ours that the methods' notes cite mostly used earlier builds of the programs."], "on r²SCAN+rVV10": ["Aligned by the mean electrostatic potential, HSE06's valence-band top lies 0.25 eV below r²SCAN+rVV10's, and its conduction-band bottom 0.26 eV above r²SCAN+rVV10's, whose gap is 1.48 eV with the supercell's settings. Unless it is said below, a deep level stays put while those edges move, so its depth changes by that edge's shift.", "At a charge of +2, it has 6 Se at 2.65 to 2.84 Å. At a charge of −2, it has 4 Se at 2.54 to 2.81 Å and 1 As at 2.90 Å, and one As atom has moved 2.8 Å away from it.", "From its element at 0 K, whatever else that would form, it costs 2.72 eV less.", "The following capture's numbers are only for information, and aren't settled, since the energy of one of its two charges isn't. At a charge of −2 the defect can capture a hole from the valence-band top, which frees 1.07 eV. The atoms then move, by 4.8 amu^½ Å in mass-weighted distance, and give 0.26 eV to phonons, so the emission peaks at 0.82 eV. By the forces that set off that motion, the phonons' mean energy is 14 meV, and so the Huang–Rhys factor is 19. That makes the band 0.14 eV wide at half its height in the cold, and 0.27 eV at 300 K. The two states' parabolas cross 0.65 eV up, which is the classical barrier to capture without light. Any error in HSE06's gap passes into these energies. This capture is at the level (−1/−2), 1.07 eV above the valence-band top and 0.92 eV below the conduction-band bottom. That isn't among the levels above, since the state at a charge of −1 misses being stable by 0.23 eV where it comes nearest. In that state, with one unpaired electron and 52% of the atoms' spin on one As and one Se, it has 4 Se at 2.55 to 2.78 Å and 1 As at 3.02 Å, and one As atom has moved 2.8 Å away from it.", "At a charge of +2 and 0 at least one starting structure didn't settle, or moved atoms too far out for this cell, and is left out. At a charge of −2 the defect has more electrons than its kind usually holds. The extra electrons may be trapped on the host's atoms beside it, and no run shows whether they would be lower if trapped far away. The study stops at a charge of −2, though the defect may have room for more electrons. So a level may be missing, and the formation energy too high where the Fermi level is high.", "A charge more negative than 0 would be unusual for this defect, and isn't counted. Whether a charge more negative than +2 is stable isn't known, since that turns on an energy that this method can't give.", "These numbers aren't settled, and are only for information. With the Fermi level at the valence-band top, the formation energy came out at 0.78 eV at a charge of +1, 2.15 eV at 0, 3.60 eV at −1 and 4.68 eV at −2. Counted from the valence-band top, the runs put the level (+2/−2) at 1.31 eV.", "With the Fermi level less than 0.28 eV above the valence-band top its energy is below zero, so it would form until it had pushed the Fermi level back.", "The chemical potentials rest on energies at 0 K in r²SCAN+rVV10, by our DFT code, of the elements, the host and any competing phases, each relaxed within its symmetry and searched for lower magnetic states in small cells. Those phases were picked from lists of known and predicted crystals by earlier calculations and learned potentials' estimates, so one may have been missed. Unmeasured cells that seem to be only the host with a little of the guest weren't counted."], "on HSE06": ["Our DFT code then relaxed the perfect cell and five of the defect's structures in HSE06, on the same lattice but without dispersion forces. The perfect cell's atoms moved by up to 0.03 Å, which gained 0.11 eV, and the defect's structures were given the same moves beforehand. The valence-band top and the gap of 2.04 eV are HSE06's by our DFT code for the crystal's own cell, whose atoms were relaxed likewise, but on a k-mesh and with its symmetry kept. That widened the gap by 0.04 eV.", "The study in r²SCAN has these doubts. A charge more negative than 0 would be unusual for this defect, and isn't counted. Whether a charge more negative than +2 is stable isn't known, since that turns on an energy that this method can't give. The hybrid started only from what was supplied, and from that study's structures, so a level beside a charge of −2 isn't settled here either.", "At each structure's end our DFT code searched for a lower electronic state, with the net spin free. The atoms were held in that search, so it can miss a state that is lower only once they have moved. For the states that count it found none more than 0.03 eV lower.", "Last, this hybrid relaxed the defect straight from each supplied structure. At −1 and −2 that gave the state that counts, whose gain on relaxing is from there.", "As the Fermi level rises through the gap, the defect's charge seems to go from +2 to −2. (+2/−2) isn't settled, and came out 1.35 eV above the valence-band top and 0.68 eV below the conduction-band bottom. It takes more than one electron at once (negative U), and there the charge +1 lies 0.16 eV higher, 0 lies 0.25 eV higher and −1 lies 0.28 eV higher.", "Counting from the valence-band top, the study from r²SCAN+rVV10's energies, in HSE06's gap of 2.00 eV on r²SCAN's structure, has (+2/−2) at 1.31 eV. Not all of that study's levels are settled.", "At a charge of +2, it has 6 Se at 2.66 to 2.84 Å. At a charge of −2, it has 4 Se at 2.54 to 2.81 Å and 1 As at 2.92 Å, and one As atom has moved 2.8 Å away from it.", "The defect's own relaxation in HSE06 gained 0.01 eV at +2, 0.02 eV at +1, 0.04 eV at 0, 0.02 eV at −1 and 0.04 eV at −2.", "The following capture's numbers are only for information, and aren't settled, since one of its two states isn't counted as stable. At a charge of −2 the defect can capture a hole from the valence-band top, which frees 1.07 eV. The atoms then move, by 5.4 amu^½ Å in mass-weighted distance, and give 0.32 eV to phonons, so the emission peaks at 0.75 eV. By the forces that set off that motion, the phonons' mean energy is 14 meV, and so the Huang–Rhys factor is 23. That makes the band 0.16 eV wide at half its height in the cold, and 0.31 eV at 300 K. The two states' parabolas cross 0.45 eV up, which is the classical barrier to capture without light. Any error in HSE06's gap passes into these energies. This capture is at the level (−1/−2), 1.07 eV above the valence-band top and 0.96 eV below the conduction-band bottom. That isn't among the levels above, since the state at a charge of −1 misses being stable by 0.28 eV where it comes nearest. In that state, with one unpaired electron and 39% of the atoms' spin on one As, it has 4 Se at 2.55 to 2.77 Å and 1 As at 3.04 Å, and one As atom has moved 2.8 Å away from it.", "At a charge of +2 and 0 at least one starting structure didn't settle, or moved atoms too far out for this cell, and is left out. At a charge of −2 the defect has more electrons than its kind usually holds. The extra electrons may be trapped on the host's atoms beside it, and no run shows whether they would be lower if trapped far away. The study stops at a charge of −2, though the defect may have room for more electrons. So a level may be missing where the Fermi level is high."], "on DD-RSH-CAM": ["Our DFT code then relaxed the perfect cell and five of the defect's structures in DD-RSH-CAM, on the same lattice but without dispersion forces. The perfect cell's atoms moved by up to 0.03 Å, which gained 0.12 eV, and the defect's structures were given the same moves beforehand. The valence-band top and the gap of 2.16 eV are DD-RSH-CAM's by our DFT code for the crystal's own cell, whose atoms were relaxed likewise, but on a k-mesh and with its symmetry kept. That widened the gap by 0.04 eV. DD-RSH-CAM's share of exact exchange falls from 100% at short range to 11% at long range, which is the inverse of the crystal's electronic permittivity, and is half way between at 0.4 Å.", "The study in r²SCAN has these doubts. A charge more negative than 0 would be unusual for this defect, and isn't counted. Whether a charge more negative than +2 is stable isn't known, since that turns on an energy that this method can't give. The hybrid started only from what was supplied, and from that study's structures, so a level beside a charge of −2 isn't settled here either.", "At each structure's end our DFT code searched for a lower electronic state, with the net spin free. The atoms were held in that search, so it can miss a state that is lower only once they have moved. For the states that count it found none more than 0.03 eV lower.", "Last, this hybrid relaxed the defect straight from each supplied structure. At −1 and −2 that gave the state that counts, whose gain on relaxing is from there.", "As the Fermi level rises through the gap, the defect's charge seems to go from +2 to −2. (+2/−2) isn't settled, and came out 1.42 eV above the valence-band top and 0.73 eV below the conduction-band bottom. It takes more than one electron at once (negative U), and there the charge +1 lies 0.14 eV higher, 0 lies 0.25 eV higher and −1 lies 0.29 eV higher.", "Counting from the valence-band top, the study from r²SCAN+rVV10's energies, in HSE06's gap of 2.0 eV, has (+2/−2) at 1.31 eV. That puts (+2/−2) 0.69 eV below HSE06's conduction-band bottom. Not all of that study's levels are settled.", "At a charge of +2, it has 6 Se at 2.66 to 2.84 Å. At a charge of −2, it has 4 Se at 2.53 to 2.80 Å and 1 As at 2.92 Å, and one As atom has moved 2.7 Å away from it.", "The defect's own relaxation in DD-RSH-CAM gained 0.01 eV at +2, 0.02 eV at +1, 0.04 eV at 0, 0.02 eV at −1 and 0.05 eV at −2.", "The following capture's numbers are only for information, and aren't settled, since one of its two states isn't counted as stable. At a charge of −2 the defect can capture a hole from the valence-band top, which frees 1.14 eV. The atoms then move, by 5.7 amu^½ Å in mass-weighted distance, and give 0.33 eV to phonons, so the emission peaks at 0.81 eV. By the forces that set off that motion, the phonons' mean energy is 13 meV, and so the Huang–Rhys factor is 24. That makes the band 0.16 eV wide at half its height in the cold, and 0.31 eV at 300 K. The two states' parabolas cross 0.50 eV up, which is the classical barrier to capture without light. Any error in DD-RSH-CAM's gap passes into these energies. This capture is at the level (−1/−2), 1.14 eV above the valence-band top and 1.02 eV below the conduction-band bottom. That isn't among the levels above, since the state at a charge of −1 misses being stable by 0.29 eV where it comes nearest. In that state, with one unpaired electron and 38% of the atoms' spin on one As, it has 4 Se at 2.55 to 2.77 Å and 1 As at 3.04 Å, and one As atom has moved 2.8 Å away from it.", "At a charge of +2 and 0 at least one starting structure didn't settle, or moved atoms too far out for this cell, and is left out. At a charge of −2 the defect has more electrons than its kind usually holds. The extra electrons may be trapped on the host's atoms beside it, and no run shows whether they would be lower if trapped far away. The study stops at a charge of −2, though the defect may have room for more electrons. So a level may be missing where the Fermi level is high."]}, "run_times": ["HSE06 single point, with a search for lower states, in our DFT code (60 atoms): 377 s on 8 vCPUs (Intel Xeon).", "HSE06 relaxation, with a search for lower states, in our DFT code, 4 runs (60 to 61 atoms): 519 to 1,330 s each on 8 vCPUs (Intel Xeon).", "HSE06 band edges of the host in our DFT code (20 atoms): 18 s on 16 vCPUs (AMD EPYC).", "HSE06 relaxation of the host's own cell in our DFT code (20 atoms): 133 s on 8 vCPUs (Intel Xeon).", "HSE06 band edges of the host in our DFT code (20 atoms): 52 s on 8 vCPUs (AMD EPYC).", "DD-RSH-CAM single point, with a search for lower states, in our DFT code (60 atoms): 477 s on 8 vCPUs (Intel Xeon).", "DD-RSH-CAM relaxation, with a search for lower states, in our DFT code, 4 runs (60 to 61 atoms): 569 to 1,238 s each on 8 vCPUs (AMD EPYC, Intel Xeon).", "DD-RSH-CAM band edges of the host in our DFT code (20 atoms): 24 s on 16 vCPUs (AMD EPYC).", "DD-RSH-CAM relaxation of the host's own cell in our DFT code (20 atoms): 84 s on 8 vCPUs (AMD EPYC).", "DD-RSH-CAM band edges of the host in our DFT code (20 atoms): 127 s on 8 vCPUs (Intel Xeon).", "HSE06 relaxation, with a search for lower states, in our DFT code, 2 runs (61 atoms): 15 to 17 s each on one H100.", "HSE06 single point, with a search for lower states, in our DFT code (61 atoms): 14 s on one H100.", "DD-RSH-CAM relaxation, with a search for lower states, in our DFT code, 2 runs (61 atoms): 22 to 23 s each on one H100.", "DD-RSH-CAM single point, with a search for lower states, in our DFT code (61 atoms): 19 s on one H100.", "HSE06 single point of a reference in our DFT code (2 atoms): 17 s on 8 vCPUs (AMD EPYC).", "r²SCAN+rVV10 single point, with a search for lower states, in our DFT code, 3 runs (60 to 61 atoms): 75 to 135 s each on 8 vCPUs (AMD EPYC, AMD EPYC 9755, Intel Xeon).", "r²SCAN+rVV10 single point of a reference in our DFT code (2 atoms): 5 s on 8 vCPUs (Intel Xeon)."]}